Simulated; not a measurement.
{"step": "Ir(CH2CHCH2)2* → Ir(CH2CHCH2)* + CH2CHCH2*", "face": "IrAl(110)", "about": "Part of a network of reactions for the thermal atomic layer deposition of IrAl on itself. The slab was cut from the crystal at rev-vdW-DF2's lattice (a = 3.006 Å), and is 6.5 Å thick, with its lowest 50% of atoms held and Al and Ir outermost. In rev-vdW-DF2 it had the lowest surface energy, by only 1 to 3%, of 8 endings of 5 low-index faces that aren't polar, each in its smallest cell, at chemical potentials midway between those of the film's equilibria with its two neighbouring solids. In rev-vdW-DF2's tests of this slab with Cl, CO and an adatom, a finer k-mesh than the energies' moved an energy of adsorption by up to 0.04 eV (2.2%), a wider cell (where the site was the same) by 0.02 eV (1.0%), and more held layers by 0.08 eV (4.1%), where the percentages are of those energies' mean size.", "method": "Plane-wave PAW DFT in our DFT code. rev-vdW-DF2 made the structures and vibrations, from starts that learned potentials proposed, and r²SCAN+rVV10, optB88-vdW and RPBE are single points on those structures. optB88-vdW is close kin to rev-vdW-DF2, so their agreement shows little, and RPBE has no dispersion, so it binds large fragments too weakly. A star marks what is adsorbed. Each fragment is alone in its cell on a clean face, where a film that grows is crowded and rough. Energies are electronic, with no zero-point energy unless they say so. The slab is Al32Ir32, with its lowest 32 atoms held, in a cell of 1.02 nm² by 25 Å, with a dipole correction. Its k-mesh is 2×2 shifted for structures and 3×3 for energies, which are extrapolated from a Gaussian smearing of 0.2 eV. Each energy had a search for lower electronic states. rev-vdW-DF2's also tested for a magnet, and the other methods have spin only where it found one. Wavenumbers are with the slab held still, so by the reduced mass the stretch of a bond to one of its atoms is too low, by up to about half where that atom is much the lighter. Reactants and products are each at their lowest found, and apart, from runs that aren't among those timed here. Atoms count as bonded within 1.22 times the sum of their covalent radii plus 0.1 Å, and hollows of different stacking aren't told apart.", "search": "The learned potential PET-MAD began 32 scans, and refined the lowest, which it also tried at 24 other places. Another learned potential climbed from 32 copies of the lowest tops. DFT tried 2 of the lowest paths, and a lower one may exist. Moves between sites and conformers are taken to be faster than the step. One calculator jumped between all these structures, which is the likely cause of any warning on its trajectory's energy.", "known_errors": ["Against 15 barriers of small molecules on Ru, Rh, Ir and NiAl, derived from measurements (three are those of functionals that match molecular beams, one of them RPBE), the mean absolute error was 0.41 eV (46% of the mean size) in rev-vdW-DF2, 0.50 (55%) in r²SCAN+rVV10, 0.35 (39%) in optB88-vdW and 0.16 (18%) in RPBE. On average rev-vdW-DF2 put the 7 from the gas 0.56 eV (77%) too low, the 5 splittings on the surface 0.29 eV (31%) too low and the 3 recombinations 0.28 eV (22%) too high. In rev-vdW-DF2, 29 differences between them of over 0.2 eV (0.87 on average) were 58% off, and 86% had the right sign. So rev-vdW-DF2 missed our pass mark (0.2 eV and 25%, with differences under 50% off and 85% right in sign). RPBE met it. Trends between faces are barely tested. No measured case had a halogen, a precursor or a large ligand, or was on Mo or a silicide.", "In all 26 whole reactions that were checked against tabulated enthalpies (of metal halides, carbonyls and RuO₄), all four methods put the way from the gaseous precursor to the film too far uphill, by a mean 1.6 to 1.9 eV a molecule (47% to 57% of the mean size). Their spread doesn't show this error, and how it's shared among the steps is unknown.", "A random 162 steps were searched again on PET-MAD alone, about three times as hard and from another seed. In rev-vdW-DF2 its top was over 0.1 eV lower (about 14% of a typical barrier) in 24, and that much higher in 11. Only 10 of the lower ones were converged saddles that lead to the products, and those were at most 0.5 eV lower.", "As a test of the program alone, VASP made r²SCAN+rVV10 single points on the same structures for 1099 steps of smaller fragments without spin. Its barriers differed from our DFT code's by a mean 0.004 eV (0.6% of their mean size), and by at most 0.03."], "outcome": "On the lowest proposed path DFT found no saddle, and its products relaxed straight back to the reactants. The path may rise further, so the barrier is a lower bound for it. The top is no stationary point: DFT relaxed it with its reacting coordinates held where PET-MAD's path was highest, and with springs on any other bond within the adsorbate that was about to part.", "top_above_the_reactants_eV": {"rev-vdW-DF2": 0.4, "r²SCAN+rVV10": 0.47, "optB88-vdW": 0.36, "RPBE": 0.38, "range": "0.11 eV, 27% of their mean size (0.11 eV without RPBE)"}, "reaction_energy_eV": {"rev-vdW-DF2": -0.33, "r²SCAN+rVV10": -0.27, "optB88-vdW": -0.39, "RPBE": -0.54, "range": "0.27 eV, 71% of their mean size (0.12 eV without RPBE)", "signs": "agree"}, "rates": {"about": "By transition-state theory, at kT/h over the highest in free energy of the top and the two sides, with no tunnelling, diffusion or count of equivalent paths. Where two fragments meet, a constant is per site, and is to be multiplied by both coverages. The adsorbate's atoms vibrate harmonically on a rigid slab, with imaginary modes and those under 50 cm⁻¹ raised to that, which understates the entropy of what is loosely bound.", "°C": [200, 300, 400], "forward": {"rev-vdW-DF2_zero_point_change_to_the_top_eV": -0.01, "rev-vdW-DF2_prefactor_over_the_top_at_300_°C_per_s": "4.1e+12", "log10_rate_constant_per_s": {"rev-vdW-DF2": [8.4, 9.2, 9.7], "r²SCAN+rVV10": [7.7, 8.6, 9.2], "optB88-vdW": [8.9, 9.6, 10.0], "RPBE": [8.7, 9.4, 9.9], "range": [1.2, 1.0, 0.8], "range_without_RPBE": [1.2, 1.0, 0.8]}}, "backward": {"rev-vdW-DF2_zero_point_change_to_the_top_eV": -0.04, "rev-vdW-DF2_prefactor_over_the_top_at_300_°C_per_s": "1.8e+12", "log10_rate_constant_per_s": {"rev-vdW-DF2": [4.9, 6.2, 7.1], "r²SCAN+rVV10": [4.8, 6.1, 7.0], "optB88-vdW": [4.7, 6.0, 7.0], "RPBE": [2.9, 4.6, 5.7], "range": [2.0, 1.6, 1.4], "range_without_RPBE": [0.2, 0.2, 0.1]}}}, "in_rev-vdW-DF2": {"apart": {"Ir(CH2CHCH2)2*": "Ir to 2 Al and 2 Ir; C to 1 Ir (×3)", "Ir(CH2CHCH2)*": "Ir to 2 Al and 1 Ir", "CH2CHCH2*": "C to 1 Ir (×3)"}, "along_the_path": {"before": {"eV_against_the_top_on_the_structures_mesh": -0.25, "parting_Ir1–C7_Å": 2.63, "bonded": "Ir to 2 Al and 2 Ir; C to 1 Ir (×3)"}, "top": {"eV_against_the_top_on_the_structures_mesh": 0.0, "parting_Ir1–C7_Å": 3.08, "bonded": "Ir to 2 Al and 2 Ir; C to 1 Ir (×3)"}}, "at_the_top": {"bonds_to_the_slab_Å": {"Ir1–Al(s)": [2.43, 2.45], "Ir1–Ir(s)": [2.78, 2.82], "C2–Ir(s)": [2.19], "C5–Ir(s)": [2.26], "C7–Ir(s)": [2.21]}, "own_bonds_Å": {"C2–C5": 1.43, "C5–C7": 1.51, "Ir1–C10": 2.21, "Ir1–C13": 2.16, "C10–C13": 1.41, "Ir1–C15": 2.15, "C13–C15": 1.43}, "bader_charge_e": -1.15, "bader_charges_e": {"Ir1": -0.68, "C2": -0.13, "C5": -0.15, "C7": -0.2, "C10": -0.1, "C13": -0.07, "C15": -0.13}, "work_function_eV": {"clean": 5.22, "with_it": 4.25}, "d_band_centre_of_the_bonded_atoms_when_clean_eV": -1.69, "largest_move_of_a_slab_atom_Å": 0.24, "wavenumbers_cm-1": "41 59 69 96 117 126 137 174 183 331 339 364 389 396 436 511 514 619 708 740 801 864 877 895 902 911 928 968 995 1002 1053 1131 1167 1186 1201 1339 1368 1380 1428 1442 1459 2895 2934 2980 2989 2991 3003 3059 3080 3082 3094", "structure_Å": "Ir1 0.00 0.00 1.72; C2 0.31 3.55 2.07; H3 0.78 2.61 2.35; H4 0.79 4.44 2.49; C5 -1.12 3.58 1.92; H6 -1.62 4.51 2.23; C7 -1.98 2.35 1.91; H8 -3.03 2.60 2.14; H9 -1.66 1.63 2.68; C10 0.96 -1.64 2.85; H11 1.80 -2.19 2.41; H12 0.11 -2.26 3.14; C13 1.20 -0.39 3.47; H14 2.20 0.06 3.47; C15 0.03 0.34 3.85; H16 0.14 1.37 4.20; H17 -0.82 -0.20 4.27; Al(s) -1.08 -1.33 -0.03; Al(s) 0.95 1.35 -0.06; Ir(s) -1.71 1.32 -0.03; Ir(s) 1.66 -1.18 -0.23; Ir(s) -0.08 3.77 -0.08"}}, "doubts": ["Some of these results are doubtful; see the notes after them."], "notes_on_the_results": {"doubts": ["Ir(CH2CHCH2)2* is 0.10 eV higher in rev-vdW-DF2 in the lowest pose found with no bond past the usual limit."]}, "run_times": ["a search for a fragment's poses with the learned potential PET-MAD (81 atoms): 578 s on 16 vCPUs (AMD EPYC).", "a search for a step's saddles with the learned potential PET-MAD (81 atoms): 580 s on 16 vCPUs (AMD EPYC).", "rev-vdW-DF2 search for a saddle and its ends in our DFT code, with the learned potential PET-MAD choosing the steps, 2 runs (81 atoms): 225 to 1,010 s each on 16 vCPUs (AMD EPYC).", "rev-vdW-DF2 relaxation of a slab in our DFT code (64 atoms): 18 s on 16 vCPUs (AMD EPYC).", "rev-vdW-DF2 single point on a slab in our DFT code, with a search for lower electronic states, 3 runs (64 to 81 atoms): 13 to 254 s each on 16 vCPUs (AMD EPYC).", "r²SCAN+rVV10 single point on a slab in our DFT code, with a search for lower electronic states, 2 runs (64 to 81 atoms): 79 to 107 s each on 16 vCPUs (AMD EPYC).", "optB88-vdW single point on a slab in our DFT code, with a search for lower electronic states, 2 runs (64 to 81 atoms): 30 to 36 s each on 16 vCPUs (AMD EPYC).", "RPBE single point on a slab in our DFT code, with a search for lower electronic states, 2 runs (64 to 81 atoms): 19 to 48 s each on 16 vCPUs (AMD EPYC, Intel Xeon).", "searches for saddles and their ends with a learned potential, and not DFT (81 atoms): 23 s on one shared H100.", "rev-vdW-DF2 force constants of an adsorbate by finite differences in our DFT code, 3 runs (81 atoms): 321 to 787 s each on 16 vCPUs (AMD EPYC, Intel Xeon)."]}